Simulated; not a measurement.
{"formula": "NbIr", "space_group": "P4/mmm", "property": "relaxed structure and ground state", "method": {"name": "B3LYP", "program": "dft", "in_general": "The crystal is relaxed with density functional theory in a plane-wave PAW code, using B3LYP, a hybrid functional that was fitted to molecules, with a fifth of exact exchange, with spin. DFT starts from a learned potential's guess (PET-MAD or PET-OMat) where that lies near the starting structure, and from the starting structure too where the guess goes far. A few collinear magnetic orders are tried wherever a moment survives, and the relaxation keeps the starting symmetry unless such an order lowers it. All this is at 0 K, for perfectly ordered crystals, without zero-point energy, spin–orbit coupling, a Hubbard U or long-range dispersion forces. Here r²SCAN relaxes each crystal first and searches its magnetic orders. B3LYP then relaxes it again on a coarser k-mesh, and its energy is corrected to the usual mesh by the change that r²SCAN shows between the two. In HSE06, where we tested it, that leaves an error of about 2 meV per atom in an insulator, and up to 20 in a metal. Where both functionals give a crystal no moments and a gap of over 0.15 eV, and r²SCAN shows that the coarser mesh displaces its structure, that is corrected in the same way."}, "notes": ["B3LYP began from r²SCAN's result, and ran on a coarser k-mesh. Its energy is corrected to the usual mesh by the change that r²SCAN shows between the two, which in a metal leaves it uncertain by 5 to 20 meV per atom."], "values": {"volume_Å3_per_atom": 16.25, "density_g_per_cm3": 14.56, "formation_energy_eV_per_atom": -0.68, "band_gap_eV": 0.0, "magnetic_order": "none"}, "structure": {"cell": {"a": 2.885, "c": 3.906}, "sites": [["Nb", "1a", 0, 0, 0], ["Ir", "1d", 0.5, 0.5, 0.5]], "relaxed_in": "B3LYP", "starting_structure": "a measured one from the Crystallography Open Database", "before_relaxation": {"space_group": "P4/mmm", "cell": {"a": 2.848, "c": 3.863}, "sites": [["Nb", "1a", 0, 0, 0], ["Ir", "1d", 0.5, 0.5, 0.5]]}}, "measured": ["Measured at an unlisted temperature: a = 2.848 Å and c = 3.863 Å (Giessen and Grant, Acta Crystallographica, 1964; COD 2310164). The relaxed volume is 3.8% larger."], "notes_on_the_results": {"notes": ["Relaxed NbIr: space group P4/mmm, 2 atoms in the primitive cell, 16.25 Å³ per atom, 14.56 g/cm³", "Neighbours: Nb has 8 Ir at 2.82 Å and 4 Nb at 2.89 Å [cuboctahedron]. Ir has 8 Nb at 2.82 Å and 4 Ir at 2.89 Å [cuboctahedron].", "Formation energy: −0.680 eV per atom, from bcc Nb (space group Im-3m) and fcc Ir (space group Fm-3m).", "Magnetism: no moments. No lower state with moments came from a search in r²SCAN, or from a start with high spins in B3LYP.", "r²SCAN had relaxed the crystal to 15.84 Å³ per atom.", "Band gap (B3LYP): none, so it is a metal."]}, "run_times": {"this_calculation": ["r²SCAN single point, 12 runs: from 4 s (2 atoms, 256 k-points, spin-polarised) to 14 s (4 atoms, 864 k-points, spin-polarised, light settings) on 4 vCPUs (Intel Xeon), summing to 1.7 min.", "r²SCAN relaxation, 3 runs (2 atoms): from 12 s (2,592 k-points, spin-polarised, 6 steps) to 23 s (6,760 k-points, 5 steps) on 4 vCPUs (Intel Xeon), summing to 51 s.", "B3LYP single point, 3 runs (2 atoms, 1,372 k-points): from 36 s to 2.1 min (spin-polarised) on 16 vCPUs, summing to 4.9 min.", "B3LYP relaxation (2 atoms, 1,372 k-points, 5 steps): 2.2 min on 16 vCPUs (AMD EPYC).", "Together these used 2.0 vCPU-hours."]}}